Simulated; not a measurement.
{"film": "amorphous SiO₂", "gas": "He", "method": "Plane-wave PAW DFT in VASP 6.6.1, at Γ, in fixed periodic cells with one neutral molecule or atom of the gas. The learned potential PET-MAD-S 1.6, with D3, proposed the sites and paths, and chose the optimiser's steps. Any structure here was then relaxed on r²SCAN+rVV10's own forces, with a cutoff of 400 eV and VASP's standard PAW datasets for most non-metals. Those settings also gave the vibrations, and leave multiple bonds such as N₂'s about 1% too long. Energies are single points at those structures, with more accurate datasets and a cutoff of 600 eV, in r²SCAN+rVV10, rev-vdW-DF2, PBE0-D3(BJ) and r²SCAN. The last lacks long-range dispersion, and any of them may prefer another site or path than the first's. Spin is assumed to be absent. Energies have no zero-point or thermal term, unless they say so.", "cells": "The film is modelled by 6 periodic cells, with no surface, which were chosen from 12 for a low energy, a wide gap and few dangling bonds. First the learned potential PET-MAD-S 1.6 quenched them from the melt at a median of about 80 K/ps, with springs to keep hot anions from pairing. r²SCAN, in an earlier build of our DFT code, then aged each by keeping whichever of over 100 local disturbances lowered it, and r²SCAN+rVV10 relaxed it to zero stress. This case tried 5 of them, with their atoms relaxed again in VASP.", "check_against_measurements": "This case is in the set that passed. r²SCAN+rVV10's medians, with zero-point energy, were compared with measurements by marks that were set beforehand. Plain, melt-quenched amorphous SiO₂ passes, against silica glass. For He, Ne, H₂, O₂, Ar and N₂ the barriers to diffusion are off by 0.11 eV (14%) on average, and the permeabilities, at 200 to 1,000 °C, by a factor of 5. With Kr too, the permeabilities' activation energies are off by 0.16 eV (19%). Ar's barriers are too high, and O₂'s and N₂'s too low. SiO₂ of ordinary density that was built by bond switching is too open: its permeabilities are about 30 times too high, and their activation energies just miss their mark of 25%. A looser set of four barriers to diffusion, whose real films may differ from these cells, is off by 44%, and misses its mark of 35%. He's in amorphous ZrSiO₄ is within 1%, and water's is too low by under 10% in SiO₂ and by about a quarter in porous SiCOH, but H₂'s in hydrogenated carbon is six times too high. Against membranes that probably have pores or defects, with no mark, the activation energies of He and H₂ in SiC:H are six to eight times too high, and in the most methylated SiCOH, He's is about 20% too high and CO₂'s a third of the measured one. So a deposited film may pass a gas far more easily than these cells do.", "known_errors": "These are of the barrier to permeation in r²SCAN+rVV10, with percentages of the values' mean size. A case's cells scatter by 0.42 eV (37%) on average, as a standard deviation, so a median of five is itself rough. In cells of 22 films, nearly all of light elements, eight k-points or single points in a second code (our DFT code) each moved it by under 0.01 eV (under 1%) on average. Relaxing at the final settings moved it by 0.02 eV (1%), mostly through one cell that fell by a fifth. In the learned potential, eight copies of the cell with one molecule lowered it by 0.04 eV (3%) on average, and by up to 0.12 eV, in the 20 that converged. A harder search from another seed gave the same value, to 0.03 eV, in 24 of 28 cells, a lower one in two, a higher one in one, and no path in one. ", "film_alone": {"atoms_in_a_cell": {"O": 72, "Si": 36}, "density_g_per_cm3": 2.27, "median_gap_at_Γ_eV": {"r²SCAN+rVV10": 6.23, "rev-vdW-DF2": 5.43, "PBE0-D3(BJ)": 8.24, "r²SCAN": 6.36}}, "definitions": "A cell's path is the lowest that was found on which the gas can go on without end, in any one direction, through the periodic film. A window is a narrow place between two voids, and a top is a maximum of the energy along a path. The barrier to permeation is the highest top's energy minus the free gas's, and is negative where the whole path lies below that. The barrier to diffusion is that top's energy minus the cell's lowest site's, for a gas that has come to equilibrium among the sites. The gas has to stay whole, with no new covalent bond, though it may bind to a metal's ion, and H₂O, NH₃, HF and H₂ to any cation. Nothing here includes pinholes, cracks, grain boundaries, pores wider than a cell or transport after a reaction, any of which can carry far more in a real film. The potential searched the windows, dropping any hop in which the gas reacts, and it alone shows that a path joins up. DFT converged those of its tops that could be the highest, and their rivals, and then relaxed to both sides of the highest. A ring is a loop of the film's bonds at that top. The gas is followed in straight lines from the top to the minima on both sides, and may cross the smallest ring well before or after the top, which counts only if that ring is still whole. A larger ring is also named if one was found around the gas at the top. A top's lowest vibration is taken for the one along the path, and is left out. The gas's vibrations are harmonic, with the film held. One whose force constant is negative or under 0.05 eV/Å² is listed as soft, and is raised to that wherever it's used. The film's strain energy is that of its atoms as they stand, with the gas taken away, minus the relaxed film's. Two of the film's atoms count as bonded up to 0.33 Å beyond their covalent radii's sum, but not a metal to a metal, Si or Ge, nor two cations that only share an edge. A bond is listed as broken or made only if their distance also changes by more than 0.5 Å.", "cells_with_a_value": 5, "median_barrier_to_permeation_eV": {"r²SCAN+rVV10": 0.18, "rev-vdW-DF2": 0.22, "PBE0-D3(BJ)": 0.17, "r²SCAN": 0.23}, "methods_with_dispersion_agree_on_that": {"on_the_sign": true, "spread_eV": 0.05, "as_a_percent_of_r²SCAN+rVV10's": 28}, "median_barrier_to_diffusion_eV": {"r²SCAN+rVV10": 0.22, "rev-vdW-DF2": 0.27, "PBE0-D3(BJ)": 0.22, "r²SCAN": 0.23}, "r²SCAN+rVV10's_medians_with_the_gas's_zero-point_energy_eV": {"permeation": 0.22, "diffusion": 0.25}, "rough_permeability": {"about": "By transition-state theory at each cell's highest top alone: (kT/h) × (q_top/q_gas) × exp(−E/kT) × L²/(3V) ÷ RT. E is the barrier to permeation with no zero-point energy, L the path's repeat and V the cell's volume. q_top is the partition function of the gas's vibrations there, less the lowest, and q_gas the free ideal gas's in a unit volume, both from the bottoms of their wells. Every method takes r²SCAN+rVV10's vibrations. For a dilute gas, the flux through a film is this times the difference in pressure, divided by the thickness. It leaves out other paths and tops, tunnelling, the film's own motion and any change in the film on heating. It's therefore uncertain by a power of ten at best, and by many where the barrier is high, the film is cold or the cells differ.", "median_log10_of_mol_per_m_s_Pa": {"25 °C": {"r²SCAN+rVV10": -16.6, "rev-vdW-DF2": -17.2, "PBE0-D3(BJ)": -16.4, "r²SCAN": -17.3}, "200 °C": {"r²SCAN+rVV10": -15.3, "rev-vdW-DF2": -15.7, "PBE0-D3(BJ)": -15.2, "r²SCAN": -15.8}, "400 °C": {"r²SCAN+rVV10": -14.6, "rev-vdW-DF2": -14.9, "PBE0-D3(BJ)": -14.5, "r²SCAN": -14.9}, "900 °C": {"r²SCAN+rVV10": -13.9, "rev-vdW-DF2": -14.1, "PBE0-D3(BJ)": -13.8, "r²SCAN": -14.1}}, "r²SCAN+rVV10's_in_each_cell": {"25 °C": [-16.7, -16.8, -16.0, -12.9, -16.6], "200 °C": [-15.3, -15.4, -15.0, -12.7, -15.3], "400 °C": [-14.6, -14.7, -14.4, -12.6, -14.6], "900 °C": [-13.9, -13.9, -13.8, -12.4, -13.9]}}, "by_cell": {"cell 1": {"search": "The potential tried 74 windows and relaxed 30 hops among 22 sites, in 7,433 force calls. The path repeats after 12.0 Å. DFT was run at 3 of its 4 tops, and at 2 of rival paths.", "highest_top": {"energy_above_the_free_gas_eV": {"r²SCAN+rVV10": 0.19, "rev-vdW-DF2": 0.24, "PBE0-D3(BJ)": 0.17, "r²SCAN": 0.23}, "r²SCAN+rVV10": {"it_is": "a converged saddle", "zero-point_energy_above_the_free_gas's_eV": 0.04, "gas's_wavenumbers_per_cm": [240, 430], "nearest_contacts_Å": "He···O 2.35, He···O 2.43, He···O 2.57, He···O 2.64, He···O 2.74, He···Si 2.90", "gas's_Bader_charge": -0.02, "from_its_centre_to_the_untouched_film's_nearest_atom_Å": 2.12, "film's_largest_move_Å": "O 0.31", "film's_strain_energy_eV": 0.05, "film's_bonds_changed": "none", "film's_atoms_within_4_Å_of_that_centre": "O -1.20 -1.82 0.86; O 1.30 1.81 -0.97; O 2.35 -0.64 -0.84; O -1.09 2.41 -0.02; O -2.32 0.42 1.39; Si -0.05 2.62 -1.24; Si 2.63 0.95 -0.94; Si -2.63 -1.13 1.11; Si -2.39 1.94 0.85; O 0.78 -2.38 -2.07; Si -0.21 -2.94 1.43; O -0.60 2.02 -2.63; O 0.95 -2.37 2.40; Si 2.28 -1.81 -1.97; O 0.51 -3.63 0.17; O 3.45 1.54 0.33; O -3.65 -1.16 -0.15; Si 0.18 -3.72 -1.41"}}, "barrier_to_diffusion_eV": {"r²SCAN+rVV10": 0.23, "rev-vdW-DF2": 0.3, "PBE0-D3(BJ)": 0.23, "r²SCAN": 0.24}, "the_step_across_that_top_in_r²SCAN+rVV10": {"gas's_move_Å": 3.8, "film's_largest_move_Å": 0.1, "smallest_ring_found_that_the_gas_passes_through": "Si₇O₇", "top_above_the_minima_on_its_two_sides,_at_the_relaxations'_settings_eV": [0.2, 0.23]}}, "cell 2": {"search": "The potential tried 71 windows and relaxed 13 hops among 18 sites, in 6,024 force calls. The path repeats after 11.6 Å. DFT was run at 1 of its 4 tops, and at 0 of rival paths.", "highest_top": {"energy_above_the_free_gas_eV": {"r²SCAN+rVV10": 0.19, "rev-vdW-DF2": 0.24, "PBE0-D3(BJ)": 0.19, "r²SCAN": 0.24}, "r²SCAN+rVV10": {"it_is": "a converged saddle", "zero-point_energy_above_the_free_gas's_eV": 0.04, "gas's_wavenumbers_per_cm": [210, 450], "nearest_contacts_Å": "He···O 2.34, He···O 2.38, He···O 2.51, He···O 2.59, He···Si 2.63, He···O 2.89", "gas's_Bader_charge": -0.02, "from_its_centre_to_the_untouched_film's_nearest_atom_Å": 2.24, "film's_largest_move_Å": "O 0.10", "film's_strain_energy_eV": 0.03, "film's_bonds_changed": "none", "film's_atoms_within_4_Å_of_that_centre": "O 2.28 -0.49 0.04; O -2.31 0.50 -0.26; O 0.57 -2.44 0.10; O -0.67 2.37 0.82; Si -1.69 1.99 -0.37; O -0.83 2.15 -1.74; Si 2.13 -2.10 -0.14; Si 3.16 0.85 0.00; O 2.43 2.03 -0.84; Si -0.21 2.73 2.32; Si -0.51 -3.61 -0.18; O -1.82 -3.05 -0.94; O 1.32 2.30 2.54; Si -3.68 -0.27 -0.68; O -1.50 0.51 -3.64; O -1.18 1.91 3.28; Si -0.90 1.98 -3.34"}}, "barrier_to_diffusion_eV": {"r²SCAN+rVV10": 0.23, "rev-vdW-DF2": 0.3, "PBE0-D3(BJ)": 0.23, "r²SCAN": 0.24}, "the_step_across_that_top_in_r²SCAN+rVV10": {"gas's_move_Å": 5.2, "film's_largest_move_Å": 0.0, "smallest_ring_found_that_the_gas_passes_through": "Si₉O₉", "top_above_the_minima_on_its_two_sides,_at_the_relaxations'_settings_eV": [0.23, 0.22]}}, "cell 3": {"search": "The potential tried 72 windows and relaxed 17 hops among 28 sites, in 5,004 force calls. The path repeats after 12.0 Å. DFT was run at 2 of its 5 tops, and at 0 of rival paths.", "highest_top": {"energy_above_the_free_gas_eV": {"r²SCAN+rVV10": 0.14, "rev-vdW-DF2": 0.2, "PBE0-D3(BJ)": 0.15, "r²SCAN": 0.19}, "r²SCAN+rVV10": {"it_is": "a converged saddle", "zero-point_energy_above_the_free_gas's_eV": 0.04, "gas's_wavenumbers_per_cm": [330, 370], "nearest_contacts_Å": "He···O 2.47, He···O 2.49, He···O 2.52, He···O 2.55, He···O 2.66, He···Si 2.83", "gas's_Bader_charge": -0.02, "from_its_centre_to_the_untouched_film's_nearest_atom_Å": 2.31, "film's_largest_move_Å": "O 0.18", "film's_strain_energy_eV": 0.02, "film's_bonds_changed": "none", "film's_atoms_within_4_Å_of_that_centre": "O -1.94 1.44 0.49; O 0.24 -1.98 1.50; O 1.92 -1.59 -0.39; O 1.70 0.63 -1.79; O -0.66 1.83 -1.81; Si 0.94 2.05 -1.70; O -2.23 -1.04 1.45; Si -2.12 0.54 1.83; O 1.26 2.71 -0.24; Si -1.31 -2.36 1.31; Si 2.68 -0.55 -1.33; Si 1.72 -2.36 0.98; O -0.89 0.66 2.90; Si -1.96 2.26 -0.91; O -1.57 -3.07 -0.12; O 3.96 -0.05 -0.45; O 1.32 -0.66 3.71"}}, "barrier_to_diffusion_eV": {"r²SCAN+rVV10": 0.19, "rev-vdW-DF2": 0.25, "PBE0-D3(BJ)": 0.21, "r²SCAN": 0.2}, "the_step_across_that_top_in_r²SCAN+rVV10": {"gas's_move_Å": 4.3, "film's_largest_move_Å": 0.1, "smallest_ring_found_that_the_gas_passes_through": "Si₆O₆", "top_above_the_minima_on_its_two_sides,_at_the_relaxations'_settings_eV": [0.16, 0.15]}}, "cell 4": {"search": "The potential tried 70 windows and relaxed 19 hops among 31 sites, in 3,721 force calls. The path repeats after 12.0 Å. DFT was run at 6 of its 8 tops, and at 0 of rival paths.", "highest_top": {"energy_above_the_free_gas_eV": {"r²SCAN+rVV10": 0.01, "rev-vdW-DF2": 0.01, "PBE0-D3(BJ)": 0.0, "r²SCAN": 0.05}, "r²SCAN+rVV10": {"zero-point_energy_above_the_free_gas's_eV": 0.02, "gas's_wavenumbers_per_cm": [80, 240], "nearest_contacts_Å": "He···O 2.66, He···O 2.68, He···O 2.81, He···O 2.92, He···Si 3.22, He···Si 3.24", "gas's_Bader_charge": -0.01, "from_its_centre_to_the_untouched_film's_nearest_atom_Å": 2.63, "film's_largest_move_Å": "O 0.04", "film's_strain_energy_eV": 0.0, "film's_bonds_changed": "none", "film's_atoms_within_4_Å_of_that_centre": "O 1.82 -1.13 -1.57; O -2.32 -0.07 1.35; O -1.40 2.30 0.82; O 2.83 0.66 0.34; Si -2.75 1.41 0.93; Si 3.09 -0.39 -0.89; O -2.40 -2.52 0.62; Si -2.52 -1.57 1.91; O -2.42 -1.91 -2.02; O -0.11 -1.88 -3.25; O -1.36 -2.02 2.92; Si 1.48 -1.75 -3.06; Si -0.89 3.72 0.23; O -3.53 1.52 -0.50; O 0.71 3.82 0.01"}}, "barrier_to_diffusion_eV": {"r²SCAN+rVV10": 0.05, "rev-vdW-DF2": 0.06, "PBE0-D3(BJ)": 0.04, "r²SCAN": 0.05}, "the_step_across_that_top_in_r²SCAN+rVV10": {"gas's_move_Å": 3.9, "film's_largest_move_Å": 0.0, "smallest_ring_found_that_the_gas_passes_through": "Si₉O₉", "top_above_the_minima_on_its_two_sides,_at_the_relaxations'_settings_eV": [0.05, 0.03]}}, "cell 5": {"search": "The potential tried 72 windows and relaxed 12 hops among 20 sites, in 4,469 force calls. The path repeats after 11.9 Å. DFT was run at 4 of its 4 tops, and at 2 of rival paths.", "highest_top": {"energy_above_the_free_gas_eV": {"r²SCAN+rVV10": 0.18, "rev-vdW-DF2": 0.22, "PBE0-D3(BJ)": 0.17, "r²SCAN": 0.23}, "r²SCAN+rVV10": {"it_is": "a converged saddle", "zero-point_energy_above_the_free_gas's_eV": 0.04, "gas's_wavenumbers_per_cm": [300, 370], "nearest_contacts_Å": "He···O 2.38, He···O 2.38, He···O 2.44, He···O 2.69, He···Si 3.07, He···O 3.09", "gas's_Bader_charge": -0.02, "from_its_centre_to_the_untouched_film's_nearest_atom_Å": 2.29, "film's_largest_move_Å": "O 0.12", "film's_strain_energy_eV": 0.03, "film's_bonds_changed": "none", "film's_atoms_within_4_Å_of_that_centre": "O -0.43 -2.31 0.35; O -1.32 1.60 -1.16; O 2.09 0.60 1.12; O 1.01 2.44 -0.49; Si 2.19 2.09 0.54; O -1.36 -1.68 -2.21; Si -0.21 2.74 -1.47; O 1.73 -1.82 1.89; Si -1.21 -2.78 -1.01; Si 0.79 -2.96 1.25; Si 2.35 -0.41 2.34; Si -2.89 1.52 -1.50; O 1.86 -2.69 -2.05; O -3.23 0.17 -2.28; O 0.30 2.58 -3.00"}}, "barrier_to_diffusion_eV": {"r²SCAN+rVV10": 0.22, "rev-vdW-DF2": 0.27, "PBE0-D3(BJ)": 0.22, "r²SCAN": 0.23}, "the_step_across_that_top_in_r²SCAN+rVV10": {"gas's_move_Å": 4.4, "film's_largest_move_Å": 0.0, "smallest_ring_found_that_the_gas_passes_through": "Si₇O₇", "top_above_the_minima_on_its_two_sides,_at_the_relaxations'_settings_eV": [0.22, 0.2]}}}, "run_times": ["r²SCAN+rVV10 relaxation and vibrations of the free gas, in VASP (1 atoms): 45 s on 16 vCPUs (AMD EPYC).", "single points in r²SCAN+rVV10, then rev-vdW-DF2, then r²SCAN, then PBE0-D3(BJ), in VASP, 16 runs (1 to 109 atoms): 185 to 2,136 s each on 16 vCPUs (AMD EPYC, Intel Xeon).", "r²SCAN+rVV10 relaxation of the film alone, in VASP, 5 runs (108 atoms): 171 to 280 s each on 16 vCPUs (AMD EPYC, Intel Xeon).", "the search for sites and paths with the learned potential PET-MAD-S 1.6, 5 runs (109 atoms): 808 to 1,801 s each on 16 vCPUs (AMD EPYC, Intel Xeon).", "r²SCAN+rVV10 relaxation of the gas at a site, in VASP, 20 runs (109 atoms): 152 to 479 s each on 16 vCPUs (AMD EPYC, Intel Xeon).", "r²SCAN+rVV10 search for the saddle at a top, in VASP, 20 runs (109 atoms): 246 to 968 s each on 16 vCPUs (AMD EPYC, Intel Xeon).", "r²SCAN+rVV10 relaxations from both sides of the highest top, in VASP, 5 runs (109 atoms): 670 to 1,083 s each on 16 vCPUs (AMD EPYC, Intel Xeon).", "single points in r²SCAN+rVV10, in VASP, 10 runs (108 atoms): 205 to 369 s each on 16 vCPUs (AMD EPYC, Intel Xeon).", "r²SCAN+rVV10 vibrations of the gas in the held film, in VASP, 10 runs (109 atoms): 263 to 462 s each on 16 vCPUs (AMD EPYC, Intel Xeon)."]}